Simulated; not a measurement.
{"formula": "LaIrGa5", "space_group": "P4/mmm", "property": "Bader charges", "method": {"name": "r²SCAN, with Bader's analysis of the density", "program": "our DFT code", "known_error": "In our tests on over 100 crystals, our DFT code's and VASP's mean charges of an element differed by 0.01 e in the median, and by about 0.3 e at most, in perchlorates, where our DFT code's match a calculation with all the electrons."}, "notes": ["Sites are numbered by element in the order of the structure's list, and are given only where an element's atoms differ by 0.05 e or more.", "A Bader charge is not an oxidation state: in a salt it's usually smaller, and in an alloy it also counts how the atoms share the space.", "Our own script averages the atoms' charges, and gives any maximum of the density on a bond between two like atoms of a non-metal or metalloid to those atoms.", "Electrons between the atoms, as in an electride, count as an atom's unless the density has a maximum there.", "The values leave out spin–orbit coupling."], "structure": {"cell": {"a": 4.408, "c": 7.024}, "sites": [["La", "1a", 0, 0, 0], ["Ir", "1b", 0, 0, 0.5], ["Ga", "1c", 0.5, 0.5, 0], ["Ga", "4i", 0, 0.5, 0.3122]], "relaxed_in": "r²SCAN", "starting_structure": "a calculated one from the Alexandria database"}, "values": {"mean_charges_e": {"La": 1.28, "Ir": -1.42, "Ga": 0.03}, "charges_of_unlike_sites_e": {"Ga1": -0.46, "Ga2": 0.15}, "mean_basin_volumes_Å3": {"La": 20.7, "Ir": 23.2, "Ga": 18.5}}, "ground_state": {"method": "r²SCAN", "program": "our DFT code", "energy_above_hull_meV_per_atom": 64, "magnetic_order": "none"}, "run_times": {"this_property": ["Our DFT code, r²SCAN single point with Bader charges (7 atoms, 640 k-points): 12 s on 4 vCPUs (AMD EPYC)."]}}